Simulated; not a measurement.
{"series": "2 F, at the vacancy that O214 leaves in a stack of amorphous Al₂O₃ on amorphous InGa₃Zn₂O₈, and in stacks made from the same glass, by the channel's share of In among In and Ga", "what_changes": "the channel's share of In among In and Ga, and with it the glass's own bonds and built-in field, as it rearranged when its cations were replaced. So a change between members is partly an accident of this small cell, and needn't have the sign of the mean over a film", "about": "These values are gathered from the members' own records, and the series may have further members that aren't given here. A pair of members is compared in the methods that have both. The methods disagree on it if two put it in opposite orders, each by more than any stated margin, and it's otherwise too close to tell if one is within that margin. Signs are counted likewise. A percentage is null where the mean size is within the margin. Agreement between methods doesn't show that they're right.", "quantities": [{"quantity": "the binding energy against the free atoms or radicals, in eV, with the Fermi level at mid-gap in the material that each member names", "methods_and_checks": [{"for": ["50%: a vacancy of O, with amorphous InGaZnO₄"], "about": "Plane-wave PAW DFT, with waves that fade out about a cutoff of 510 eV and end at 561, the one k-point (¼, ¼, ¼) and 0.01 eV of Gaussian smearing. The meta-GGA r²SCAN and the screened hybrid HSE06 each relaxed all the atoms, at a fixed lattice. The learned potential PET-MAD proposed the forms. Each defect is in its lowest held charge, and a group such as OH is whole unless a note says otherwise. A layer's band edges are calculated apart, in the same functional on a k-mesh, and lined up by the potential at its inner atoms. They are the bulk material's, and lack a thin layer's confinement, though a monolayer's are those of the lone sheet. A crystal's have r²SCAN's shift from spin–orbit coupling, which nothing else has, and a glass's lie in the tails of its bands. Against 10 measured activation energies of H₂'s reaction with dangling bonds and of the H's loss, with zero-point terms, HSE06 was 0.35 eV off on average (16% of their size). That missed our marks, but beat predicting no change between like cases. The others' mean misses were: HISS 0.36 eV (17%), r²SCAN 0.39 eV (18%). At the Si and Ge of a channel, its barriers counted from H₂ in the gas were on average 0.33 eV too low (21%), and its energies to free an H atom 0.48 eV too high (18%). Some of the measured barriers count from H₂ dissolved in the oxide, which could move that first error by 0.1 eV (6%) either way. Those are all in Si, SiGe, SiC or SiO₂, and no other material's, passivant's or step's energy was checked. r²SCAN's anharmonic X–H stretches were on average 2.6% from 12 measured ones, some of them on free surfaces. That failed our check, as it did no better between like cases than predicting no change. Against 10 measured levels of dangling bonds at Si and SiC under SiO₂, HSE06 was 0.58 eV off on average (28% of the gap). That failed our check, as it did no better between like cases than predicting no change. On Si its +1/0 levels were on average 0.31 eV too low (28%), and its 0/−1 levels 0.13 eV too high (12%). On SiC those of a C adatom over a second-layer C, which may not be the measured centre, were 2.01 eV too high (62%). Against 46 measured levels of main-group defects in bulk crystals, placed in the middle of such stacks' channels, HSE06 gave a value for 43, and was 0.13 eV off on average (7% of the gap). That missed our marks, but beat predicting no change between like cases. Against 24 measured levels of transition metals placed likewise, HSE06 was 0.18 eV off on average (13% of the gap). That passed our check. Against 9 measured levels in insulators, which are less surely assigned, HSE06 gave a value for 7, and was 0.54 eV off on average (8% of the insulator's calculated gap), mostly too low. That missed our marks, but beat predicting no change between like cases. Against 36 measured valence offsets at insulators, HSE06 was 0.73 eV off on average (36% of their size), mostly too low. That missed our marks, but beat predicting no change between like cases. HSE06's isotropic hyperfine couplings were a median of 22% from 9 measured ones. That missed our marks, but beat predicting no change between like cases. For amorphous Al₂O₃ on amorphous InGaZnO₄, the HSE06 barrier for holes from amorphous InGaZnO₄ into amorphous Al₂O₃, as a mean over its interfaces, is 1.21 eV (127%) under one laboratory's measurement, and has the opposite sign, so which side's band edge is the higher is probably wrong here."}, {"for": ["75%: a vacancy of O, with amorphous In₃GaZn₂O₈"], "about": "Plane-wave PAW DFT, with waves that fade out about a cutoff of 510 eV and end at 561, the one k-point (¼, ¼, ¼) and 0.01 eV of Gaussian smearing. The meta-GGA r²SCAN and the screened hybrid HSE06 each relaxed all the atoms, at a fixed lattice. The learned potential PET-MAD proposed the forms. Each defect is in its lowest held charge, and a group such as OH is whole unless a note says otherwise. A layer's band edges are calculated apart, in the same functional on a k-mesh, and lined up by the potential at its inner atoms. They are the bulk material's, and lack a thin layer's confinement, though a monolayer's are those of the lone sheet. A crystal's have r²SCAN's shift from spin–orbit coupling, which nothing else has, and a glass's lie in the tails of its bands. Against 10 measured activation energies of H₂'s reaction with dangling bonds and of the H's loss, with zero-point terms, HSE06 was 0.35 eV off on average (16% of their size). That missed our marks, but beat predicting no change between like cases. The others' mean misses were: HISS 0.36 eV (17%), r²SCAN 0.39 eV (18%). At the Si and Ge of a channel, its barriers counted from H₂ in the gas were on average 0.33 eV too low (21%), and its energies to free an H atom 0.48 eV too high (18%). Some of the measured barriers count from H₂ dissolved in the oxide, which could move that first error by 0.1 eV (6%) either way. Those are all in Si, SiGe, SiC or SiO₂, and no other material's, passivant's or step's energy was checked. r²SCAN's anharmonic X–H stretches were on average 2.6% from 12 measured ones, some of them on free surfaces. That failed our check, as it did no better between like cases than predicting no change. Against 10 measured levels of dangling bonds at Si and SiC under SiO₂, HSE06 was 0.58 eV off on average (28% of the gap). That failed our check, as it did no better between like cases than predicting no change. On Si its +1/0 levels were on average 0.31 eV too low (28%), and its 0/−1 levels 0.13 eV too high (12%). On SiC those of a C adatom over a second-layer C, which may not be the measured centre, were 2.01 eV too high (62%). Against 46 measured levels of main-group defects in bulk crystals, placed in the middle of such stacks' channels, HSE06 gave a value for 43, and was 0.13 eV off on average (7% of the gap). That missed our marks, but beat predicting no change between like cases. Against 24 measured levels of transition metals placed likewise, HSE06 was 0.18 eV off on average (13% of the gap). That passed our check. Against 9 measured levels in insulators, which are less surely assigned, HSE06 gave a value for 7, and was 0.54 eV off on average (8% of the insulator's calculated gap), mostly too low. That missed our marks, but beat predicting no change between like cases. Against 36 measured valence offsets at insulators, HSE06 was 0.73 eV off on average (36% of their size), mostly too low. That missed our marks, but beat predicting no change between like cases. HSE06's isotropic hyperfine couplings were a median of 22% from 9 measured ones. That missed our marks, but beat predicting no change between like cases."}], "members": [{"member": "50%: a vacancy of O, with amorphous InGaZnO₄", "note": "At mid-gap HSE06 has the charge +2 when bare, and 0 with the passivant. Bare: In HSE06's charge +2 the atoms that have moved or rebonded reach nearly or right across the cell, so that form may need its own periodic images. Bare: In HSE06 these atoms have left their sites in the clean stack, by up to 1.7 Å: in charge +2, Zn46, Zn49, Al148 and Al177. The energies and levels of such a charge include that rearrangement. With the passivant: In HSE06 these atoms have left their sites in the clean stack, by up to 1.5 Å: in charge 0, Al148. The energies and levels of such a charge include that rearrangement.", "HSE06": 7.03, "HISS": 7.14, "r²SCAN": 8.46}, {"member": "75%: a vacancy of O, with amorphous In₃GaZn₂O₈", "note": "At mid-gap HSE06 has the charge +2 when bare, and 0 with the passivant. Bare: In r²SCAN charge +2 lies 0.45 eV lower, by its relaxation alone, once the defect has moved to a site nearby, which isn't counted here. Bare: In HSE06 these atoms have left their sites in the clean stack, by up to 1.5 Å: in charge +2, +1 and 0, Al148. The energies and levels of such a charge include that rearrangement. Bare: In HSE06's charge +2 the stack has rebonded well beyond the defect, and an atom over 5 Å away has moved by over 1 Å. Its energy and levels include that rearrangement. With the passivant: In HSE06 these atoms have left their sites in the clean stack, by up to 1.6 Å: in charge 0, Al148. The energies and levels of such a charge include that rearrangement.", "HSE06": 7.3, "HISS": 7.48, "r²SCAN": 8.56}], "agreement": {"margin": 0.05, "all methods": {"on_each_member's_sign": {"agree": 2, "disagree": 0}, "on_each_pair's_order": {"agree": 1, "disagree": 0}}, "HISS against HSE06": {"on_each_member's_sign": {"agree": 2, "disagree": 0}, "on_each_pair's_order": {"agree": 1, "disagree": 0}, "mean_difference": 0.145, "mean_absolute_difference_as_percent_of_the_mean_size": 2.0, "mean_absolute_difference_in_changes_between_members_as_percent_of_their_mean_size": 25.9}, "r²SCAN against HSE06": {"on_each_member's_sign": {"agree": 2, "disagree": 0}, "on_each_pair's_order": {"agree": 1, "disagree": 0}, "mean_difference": 1.35, "mean_absolute_difference_as_percent_of_the_mean_size": 18.8, "mean_absolute_difference_in_changes_between_members_as_percent_of_their_mean_size": 63.0}}}, {"quantity": "the energy that passivation takes up, in eV, with atoms exchanged with their elements and the Fermi level at mid-gap in the material that each member names", "methods_and_checks": [{"for": ["50%: a vacancy of O, with amorphous InGaZnO₄"], "about": "Plane-wave PAW DFT, with waves that fade out about a cutoff of 510 eV and end at 561, the one k-point (¼, ¼, ¼) and 0.01 eV of Gaussian smearing. The meta-GGA r²SCAN and the screened hybrid HSE06 each relaxed all the atoms, at a fixed lattice. The learned potential PET-MAD proposed the forms. Each defect is in its lowest held charge, and a group such as OH is whole unless a note says otherwise. A layer's band edges are calculated apart, in the same functional on a k-mesh, and lined up by the potential at its inner atoms. They are the bulk material's, and lack a thin layer's confinement, though a monolayer's are those of the lone sheet. A crystal's have r²SCAN's shift from spin–orbit coupling, which nothing else has, and a glass's lie in the tails of its bands. Against 10 measured activation energies of H₂'s reaction with dangling bonds and of the H's loss, with zero-point terms, HSE06 was 0.35 eV off on average (16% of their size). That missed our marks, but beat predicting no change between like cases. The others' mean misses were: HISS 0.36 eV (17%), r²SCAN 0.39 eV (18%). At the Si and Ge of a channel, its barriers counted from H₂ in the gas were on average 0.33 eV too low (21%), and its energies to free an H atom 0.48 eV too high (18%). Some of the measured barriers count from H₂ dissolved in the oxide, which could move that first error by 0.1 eV (6%) either way. Those are all in Si, SiGe, SiC or SiO₂, and no other material's, passivant's or step's energy was checked. r²SCAN's anharmonic X–H stretches were on average 2.6% from 12 measured ones, some of them on free surfaces. That failed our check, as it did no better between like cases than predicting no change. Against 10 measured levels of dangling bonds at Si and SiC under SiO₂, HSE06 was 0.58 eV off on average (28% of the gap). That failed our check, as it did no better between like cases than predicting no change. On Si its +1/0 levels were on average 0.31 eV too low (28%), and its 0/−1 levels 0.13 eV too high (12%). On SiC those of a C adatom over a second-layer C, which may not be the measured centre, were 2.01 eV too high (62%). Against 46 measured levels of main-group defects in bulk crystals, placed in the middle of such stacks' channels, HSE06 gave a value for 43, and was 0.13 eV off on average (7% of the gap). That missed our marks, but beat predicting no change between like cases. Against 24 measured levels of transition metals placed likewise, HSE06 was 0.18 eV off on average (13% of the gap). That passed our check. Against 9 measured levels in insulators, which are less surely assigned, HSE06 gave a value for 7, and was 0.54 eV off on average (8% of the insulator's calculated gap), mostly too low. That missed our marks, but beat predicting no change between like cases. Against 36 measured valence offsets at insulators, HSE06 was 0.73 eV off on average (36% of their size), mostly too low. That missed our marks, but beat predicting no change between like cases. HSE06's isotropic hyperfine couplings were a median of 22% from 9 measured ones. That missed our marks, but beat predicting no change between like cases. For amorphous Al₂O₃ on amorphous InGaZnO₄, the HSE06 barrier for holes from amorphous InGaZnO₄ into amorphous Al₂O₃, as a mean over its interfaces, is 1.21 eV (127%) under one laboratory's measurement, and has the opposite sign, so which side's band edge is the higher is probably wrong here."}, {"for": ["75%: a vacancy of O, with amorphous In₃GaZn₂O₈"], "about": "Plane-wave PAW DFT, with waves that fade out about a cutoff of 510 eV and end at 561, the one k-point (¼, ¼, ¼) and 0.01 eV of Gaussian smearing. The meta-GGA r²SCAN and the screened hybrid HSE06 each relaxed all the atoms, at a fixed lattice. The learned potential PET-MAD proposed the forms. Each defect is in its lowest held charge, and a group such as OH is whole unless a note says otherwise. A layer's band edges are calculated apart, in the same functional on a k-mesh, and lined up by the potential at its inner atoms. They are the bulk material's, and lack a thin layer's confinement, though a monolayer's are those of the lone sheet. A crystal's have r²SCAN's shift from spin–orbit coupling, which nothing else has, and a glass's lie in the tails of its bands. Against 10 measured activation energies of H₂'s reaction with dangling bonds and of the H's loss, with zero-point terms, HSE06 was 0.35 eV off on average (16% of their size). That missed our marks, but beat predicting no change between like cases. The others' mean misses were: HISS 0.36 eV (17%), r²SCAN 0.39 eV (18%). At the Si and Ge of a channel, its barriers counted from H₂ in the gas were on average 0.33 eV too low (21%), and its energies to free an H atom 0.48 eV too high (18%). Some of the measured barriers count from H₂ dissolved in the oxide, which could move that first error by 0.1 eV (6%) either way. Those are all in Si, SiGe, SiC or SiO₂, and no other material's, passivant's or step's energy was checked. r²SCAN's anharmonic X–H stretches were on average 2.6% from 12 measured ones, some of them on free surfaces. That failed our check, as it did no better between like cases than predicting no change. Against 10 measured levels of dangling bonds at Si and SiC under SiO₂, HSE06 was 0.58 eV off on average (28% of the gap). That failed our check, as it did no better between like cases than predicting no change. On Si its +1/0 levels were on average 0.31 eV too low (28%), and its 0/−1 levels 0.13 eV too high (12%). On SiC those of a C adatom over a second-layer C, which may not be the measured centre, were 2.01 eV too high (62%). Against 46 measured levels of main-group defects in bulk crystals, placed in the middle of such stacks' channels, HSE06 gave a value for 43, and was 0.13 eV off on average (7% of the gap). That missed our marks, but beat predicting no change between like cases. Against 24 measured levels of transition metals placed likewise, HSE06 was 0.18 eV off on average (13% of the gap). That passed our check. Against 9 measured levels in insulators, which are less surely assigned, HSE06 gave a value for 7, and was 0.54 eV off on average (8% of the insulator's calculated gap), mostly too low. That missed our marks, but beat predicting no change between like cases. Against 36 measured valence offsets at insulators, HSE06 was 0.73 eV off on average (36% of their size), mostly too low. That missed our marks, but beat predicting no change between like cases. HSE06's isotropic hyperfine couplings were a median of 22% from 9 measured ones. That missed our marks, but beat predicting no change between like cases."}], "members": [{"member": "50%: a vacancy of O, with amorphous InGaZnO₄", "note": "At mid-gap HSE06 has the charge +2 when bare, and 0 with the passivant. Bare: In HSE06's charge +2 the atoms that have moved or rebonded reach nearly or right across the cell, so that form may need its own periodic images. Bare: In HSE06 these atoms have left their sites in the clean stack, by up to 1.7 Å: in charge +2, Zn46, Zn49, Al148 and Al177. The energies and levels of such a charge include that rearrangement. With the passivant: In HSE06 these atoms have left their sites in the clean stack, by up to 1.5 Å: in charge 0, Al148. The energies and levels of such a charge include that rearrangement.", "HSE06": -5.48, "HISS": -5.84, "r²SCAN": -6.75}, {"member": "75%: a vacancy of O, with amorphous In₃GaZn₂O₈", "note": "At mid-gap HSE06 has the charge +2 when bare, and 0 with the passivant. Bare: In r²SCAN charge +2 lies 0.45 eV lower, by its relaxation alone, once the defect has moved to a site nearby, which isn't counted here. Bare: In HSE06 these atoms have left their sites in the clean stack, by up to 1.5 Å: in charge +2, +1 and 0, Al148. The energies and levels of such a charge include that rearrangement. Bare: In HSE06's charge +2 the stack has rebonded well beyond the defect, and an atom over 5 Å away has moved by over 1 Å. Its energy and levels include that rearrangement. With the passivant: In HSE06 these atoms have left their sites in the clean stack, by up to 1.6 Å: in charge 0, Al148. The energies and levels of such a charge include that rearrangement.", "HSE06": -5.75, "HISS": -6.19, "r²SCAN": -6.85}], "agreement": {"margin": 0.05, "all methods": {"on_each_member's_sign": {"agree": 2, "disagree": 0}, "on_each_pair's_order": {"agree": 1, "disagree": 0}}, "HISS against HSE06": {"on_each_member's_sign": {"agree": 2, "disagree": 0}, "on_each_pair's_order": {"agree": 1, "disagree": 0}, "mean_difference": -0.4, "mean_absolute_difference_as_percent_of_the_mean_size": 7.1, "mean_absolute_difference_in_changes_between_members_as_percent_of_their_mean_size": 29.6}, "r²SCAN against HSE06": {"on_each_member's_sign": {"agree": 2, "disagree": 0}, "on_each_pair's_order": {"agree": 1, "disagree": 0}, "mean_difference": -1.18, "mean_absolute_difference_as_percent_of_the_mean_size": 21.1, "mean_absolute_difference_in_changes_between_members_as_percent_of_their_mean_size": 63.0}}}]}